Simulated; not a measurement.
{"property": "capture of carriers at a defect's level", "host": "α-quartz SiO₂", "formula": "SiO2", "space_group": "P3_221", "defect": "C on a site of O next to Sn on a site of Si", "symbol": "C_O–Sn_Si", "level": "(0/-1)", "method": "Every value is calculated by DFT, and not measured, in our plane-wave PAW DFT code. Each is under its method's name: the screened hybrid HSE06; DD-r²SCAN, which is r²SCAN with a share of 1/ε∞ = 0.417 of unscreened exact exchange; the middle-range hybrid HISS; or plain r²SCAN, whose gap is too narrow. The cell has 144 sites, on r²SCAN's lattice, with one mean-value k-point and smooth cutoffs centred on 510 eV (HSE06 and HISS) and 540 eV (DD-r²SCAN and r²SCAN). Each charge's start came from a search of many sites, shapes and spins in r²SCAN and HSE06, on an earlier build. HSE06 relaxed those starts. To find two states that a downhill path joins, one charge's structure is then given the other charge and relaxed. Each method relaxed both states at those spins, and followed each along the line through the minima, with closed shells kept unpolarised. Lower electronic states were searched for at both minima's structures, and not at the other points. The points take a looser SCF tolerance than the default, which moved a test's energy by under 0.2 meV. Where the carrier leaves its orbital on the defect, the difference of the two curves is extended as a straight line. Levels have Kumagai and Oba's correction (Phys. Rev. B 89, 195205), and count from that method's own band edges. The ions beyond the cell are added, as a second vibration that a point charge displaces, to the relaxation energies, Huang–Rhys factors, light, barriers and cross-sections. Cross-sections follow Alkauskas, Yan and Van de Walle (Phys. Rev. B 90, 075202), on each method's anharmonic curves. All take HSE06's electron–phonon coupling with the bands within 26 meV of the edge, uncorrected for the cell's charge, and a point charge's Sommerfeld factor at HSE06's harmonic mean mass. That analysis is by our own code. There is no spin–orbit coupling, dispersion term, vibrational entropy or narrowing of the gap by vibrations.", "lab_check": {"result": "This kind missed most of the marks that were set before it was compared with measurements. Only its levels passed. The figures are HSE06's, mostly for Si, Ge and GaN, and no gate oxide or silicon nitride was checked.", "levels": "Passed in HSE06 and DD-r²SCAN, and missed in the other two. 55 of 57 were found, and missed by 0.13 eV on average (10% of the gap), and by up to 0.67. DD-r²SCAN's missed by 0.13, HISS's by 0.18 and r²SCAN's by 0.28. Differences within a host missed by 0.14 eV, which is 90% of their mean size, though those over 0.2 eV had the right sign in 93% of pairs. The only three in oxides (Ga₂O₃ and ZnO) were all about 0.4 eV too shallow (34 to 71% of their depth). HSE06's gaps of GaN and AlN are 8% too narrow, and the other hybrids' 5 to 16% too wide. Oxides' gaps may be further off.", "relaxation_energies": "Missed. 20 were too large by 0.17 eV on average (53% of the measured mean), as an offset and not a factor, and the other hybrids' were larger still. In GaN about 0.07 eV of that comes from how the measured ones are defined. Changes within a host were good to 28%, and those over 0.1 eV had the right sign in 96% of pairs. Ten phonon energies were 37% too low, largely as they leave out the ions beyond the cell.", "light": "Missed. All 16 energies were too low, by 0.45 eV on average (17%; DD-r²SCAN's missed by 12% and HISS's by 11%) and by up to 1.3 in ZnO, though changes over 0.2 eV within a host all had the right sign. Ten widths in GaN were within 11% on average, but their order was unreliable.", "cross_sections": "Missed badly. 30 of 44 got a value. The 16 that release under three times their relaxation energy were off by a median factor of 10, and by up to 10⁵. The other 14 were off by a median factor of about 6,000, and by up to 10¹⁰ or more, nearly all too low, as were all 7 at attractive centres.", "barriers": "Missed. The cross-sections' own had a value for only 11, which missed by 0.02 eV on average, or as much as their size. Of the 16 classical barriers on the curves, 8 were under 0.1 eV, and the rest were 0.12 to 2.3 eV. So a high barrier or a small cross-section here doesn't show that the real capture is slow."}, "known_error": "A random sample, of 69 levels of 25 defects, was repeated in HSE06 in a cell about twice as large, at one k-point. In gaps over 2 eV the levels moved by 0.3% of the gap on average, the relaxation energies by 1.5% of their mean and the barriers by 5% of theirs. In narrower gaps those were 1.3%, 7% and 27%, the last mostly in a few cases. Cross-sections typically moved under twofold, but at worst by over 10⁵ (in Ge). By the later, fuller set of those repeats, about one in nine distances between the minima, and one in seven Huang–Rhys factors, moved by 10% or more. Searching 26 crossings in all coordinates changed their barriers by about 20% of their mean, and lowered 5 by over 0.1 eV. In a small cell, VASP's HSE06 repeated 172 sums of the two relaxation energies to 0.3% of their mean in the wider gaps, and to 0.5% in the narrower. In one more it ended in another electronic state, and was 55% higher. A barrier that rests on an extended curve is rough. Searching 61 defects again, with three times the random moves, found a lower state at 7 of their 183 stable charges (4%).", "definitions": "Q is the mass-weighted distance along the straight line from the higher charge's minimum (x = 0) to the lower's (x = 1). A charge's relaxation energy is its energy at the other's structure above its own minimum. Its phonon energy is from the cell's curvature along Q about that minimum, and its Huang–Rhys factor counts the phonons in its relaxation. A barrier on the curves is the least classical energy at which the two states meet, with the carrier at its band's edge. Tunnelling or a crossing off the line can make a real activation energy far lower, and a repulsive centre's field adds to it. Marcus's is (released − λ)²/4λ, for the mean relaxation energy λ, where the two are within twofold. A capture is inverted if it releases more than the final charge's relaxation energy. Light's energies are vertical ones, between the level and that band's edge. They're given where they lie in the gap and both charges keep the carrier on the defect, and don't show that it glows. A width is at half height, for a Gaussian. It takes one vibration along the line for all those in the cell, and so is narrower than they would give wherever soft and stiff ones both take part. A cross-section is for direct capture by many phonons alone, into one final structure, and is the coefficient over √(3kT/m), with the density-of-states mass. It leaves out capture through excited or hydrogen-like states, other vibrations, Auger capture and light, so a real one can be far larger. The carrier is taken to be in its band, though many oxides trap holes by themselves. A host's atom between the sites, with an empty site beside it, has sometimes just swung aside by about 1 Å, with its bonds whole. A small v is a vacancy.", "notes_with_values_in_HSE06_unless_they_name_another_method": ["Some of these results are doubtful; see the notes after them."], "band_gap_eV": {"HSE06": 7.82, "DD-r²SCAN": 10.58, "HISS": 8.97, "r²SCAN": 6.61}, "level_above_valence_band_eV": {"HSE06": 3.5, "DD-r²SCAN": 5.11, "HISS": 4.24, "r²SCAN": 2.55}, "distance_between_the_minima_u½Å": {"HSE06": 2.56, "DD-r²SCAN": 2.5, "HISS": 2.51, "r²SCAN": 2.5}, "longest_move_of_an_atom_Å": {"HSE06": 0.23, "DD-r²SCAN": 0.23, "HISS": 0.22, "r²SCAN": 0.22}, "part_of_each_relaxation_energy_from_ions_beyond_the_cell_eV": 0.33, "states": [{"charge": 0, "net_spin_μB": 0, "structure_in_HSE06": "One Sn lies on a 4-fold site of Si, with 3 O at 1.92 to 1.93 Å and 1 C at 2.10 Å. Those two atoms are 2.10 Å apart.", "relaxation_energy_eV": {"HSE06": 1.04, "DD-r²SCAN": 1.11, "HISS": 1.1, "r²SCAN": 0.96}, "phonon_energy_meV": {"HSE06": 30, "DD-r²SCAN": 32, "HISS": 31, "r²SCAN": 29}, "Huang_Rhys_factor": {"HSE06": 26.0, "DD-r²SCAN": 27.0, "HISS": 27.0, "r²SCAN": 24.0}}, {"charge": -1, "net_spin_μB": 1, "relaxation_energy_eV": {"HSE06": 1.11, "DD-r²SCAN": 1.18, "HISS": 1.16, "r²SCAN": 1.06}, "phonon_energy_meV": {"HSE06": 33, "DD-r²SCAN": 35, "HISS": 34, "r²SCAN": 32}, "Huang_Rhys_factor": {"HSE06": 27.0, "DD-r²SCAN": 27.0, "HISS": 27.0, "r²SCAN": 25.0}}], "electron_capture": {"reaction": "C_O–Sn_Si(0) + e⁻ → C_O–Sn_Si(-1)", "centre": "neutral", "energy_released_eV": {"HSE06": 4.32, "DD-r²SCAN": 5.47, "HISS": 4.74, "r²SCAN": 4.06}, "barrier_on_the_curves_eV": {"DD-r²SCAN": "over 2.5", "HISS": "over 2.5"}, "Marcus's_barrier_eV": {"HSE06": 2.44, "DD-r²SCAN": "over 2.5", "HISS": "over 2.5", "r²SCAN": 2.32}, "emitted_light_eV": {"HSE06": 3.2, "DD-r²SCAN": 4.29, "HISS": 3.57, "r²SCAN": 3.01}, "its_width_at_0_K_eV": {"HSE06": 0.6, "DD-r²SCAN": 0.62, "HISS": 0.62, "r²SCAN": 0.6}, "absorbed_light_that_frees_the_carrier_eV": {"HSE06": 5.36, "DD-r²SCAN": 6.57, "HISS": 5.84, "r²SCAN": 5.02}, "doubts_on_the_cross_section": "In HSE06 the capture releases over three times its relaxation energy, where one vibration gives far too little, and other routes usually take over.", "direct_multiphonon_cross_section_at_300_K_cm²": {"HSE06": "under 1e-24", "DD-r²SCAN": "under 1e-24", "HISS": "under 1e-24", "r²SCAN": "under 1e-24"}, "in_HSE06": {"coupling_eV_per_u½Å": 0.007, "coupling_taken_at": "C_O–Sn_Si(-1)", "Sommerfeld_factor_at_300_K": 1.0}}, "hole_capture": {"reaction": "C_O–Sn_Si(-1) + h⁺ → C_O–Sn_Si(0)", "centre": "attractive", "energy_released_eV": {"HSE06": 3.5, "DD-r²SCAN": 5.11, "HISS": 4.24, "r²SCAN": 2.55}, "barrier_on_the_curves_eV": {"DD-r²SCAN": "over 2.5", "HISS": "over 2.5"}, "Marcus's_barrier_eV": {"HSE06": 1.37, "DD-r²SCAN": "over 2.5", "HISS": 2.13, "r²SCAN": 0.59}, "emitted_light_eV": {"HSE06": 2.47, "DD-r²SCAN": 4.01, "HISS": 3.14, "r²SCAN": 1.59}, "its_width_at_0_K_eV": {"HSE06": 0.58, "DD-r²SCAN": 0.6, "HISS": 0.6, "r²SCAN": 0.57}, "absorbed_light_that_frees_the_carrier_eV": {"HSE06": 4.62, "DD-r²SCAN": 6.29, "HISS": 5.4, "r²SCAN": 3.6}, "doubts_on_the_cross_section": "In HSE06 the capture releases over three times its relaxation energy, where one vibration gives far too little, and other routes usually take over. An attractive centre often captures much faster through its hydrogen-like states.", "direct_multiphonon_cross_section_at_300_K_cm²": {"HSE06": 4.2e-23, "DD-r²SCAN": "under 1e-24", "HISS": "under 1e-24", "r²SCAN": 3.9e-18}, "in_HSE06": {"coupling_eV_per_u½Å": 0.016, "coupling_taken_at": "C_O–Sn_Si(0)", "Sommerfeld_factor_at_300_K": 63.0, "coefficient_at_300_K_cm³_per_s": 2.4e-16, "cross_section_cm²": {"150 K": 1.7e-23, "450 K": 2e-22}, "its_activation_energy_near_300_K_eV": 0.07}}, "agreement_between_methods": {"the_level_lies": {"in the gap's lower half": "HSE06, DD-r²SCAN, HISS and r²SCAN"}, "the_lower_barrier_on_the_curves_is": {"the hole's": "HSE06 and r²SCAN", "neither, within 0.05 eV or both too high": "DD-r²SCAN and HISS"}, "the_electron's_capture_is": {"inverted": "HSE06, DD-r²SCAN, HISS and r²SCAN"}, "the_hole's_capture_is": {"inverted": "HSE06, DD-r²SCAN, HISS and r²SCAN"}, "range_of_λ_among_the_hybrids_as_percent_of_its_mean": 6}, "atoms_in_HSE06": {"orbital_that_takes_the_carrier": "By Löwdin's projections at x = 0.5 and one k-point, which can make like atoms differ, it has 80% on C1 (mostly p), and 0% on the half of the atoms that is furthest from the defect.", "bonds_and_near_distances_that_change_most_Å_from_0_to_-1": ["Sn1–C1 2.102 → 2.018", "Si1–C1 1.839 → 1.782", "O2–Sn1 1.925 → 1.963", "Sn1–O1 1.921 → 1.957", "O5–Si1 1.614 → 1.649", "Si1–O4 1.613 → 1.644"], "columns": "atom | place at x = 0, in Å from the defect's middle | move to x = 1, in Å | moments at x = 0 and 1, in μB | Bader charges likewise", "nearest_atoms": ["Sn1 | 0.50 0.53 -0.76 | -0.05 -0.04 0.04 | 0.00 0.10 | 2.30 2.17", "C1 | -0.50 -0.53 0.76 | 0.07 0.03 0.05 | 0.00 0.67 | -1.05 -1.53", "Si1 | -2.20 0.11 1.04 | 0.13 0.02 0.03 | 0.00 0.10 | 3.25 3.21", "O1 | -0.03 2.21 -1.51 | 0.07 -0.01 -0.06 | 0.00 0.00 | -1.50 -1.52", "O2 | 2.32 0.86 -0.22 | 0.02 -0.03 -0.07 | 0.00 0.01 | -1.49 -1.52", "O3 | 0.52 -0.67 -2.28 | 0.07 0.07 -0.07 | 0.00 0.01 | -1.50 -1.53", "O4 | -1.85 1.24 2.14 | -0.20 0.09 0.06 | 0.00 0.03 | -1.64 -1.68", "O5 | -3.01 0.72 -0.21 | 0.05 0.00 0.03 | 0.00 0.01 | -1.68 -1.69", "O6 | -0.58 -3.46 -0.10 | 0.03 -0.11 -0.06 | 0.00 0.01 | -1.67 -1.68"]}, "curves_in_HSE06": {"columns": "x | Q in u½Å | the cell's energy in eV above its own minimum, of C_O–Sn_Si(0) | of C_O–Sn_Si(-1). Brackets mark a point that the curve leaves out, as one charge's electrons are changing their state there or before it, and a dash one that wasn't obtained.", "points": ["-1.91 | -4.88 | 2.604 | 6.177", "-1.41 | -3.61 | 1.406 | 4.297", "-0.93 | -2.38 | 0.604 | 2.792", "-0.45 | -1.15 | 0.140 | 1.603", "0.00 | 0.00 | 0.000 | 0.780", "0.25 | 0.64 | 0.043 | 0.445", "0.50 | 1.28 | 0.174 | 0.201", "0.75 | 1.92 | 0.394 | 0.051", "1.00 | 2.56 | 0.706 | 0.000", "1.41 | 3.62 | 1.434 | 0.147", "1.83 | 4.69 | 2.444 | 0.608", "2.26 | 5.77 | 3.739 | 1.404", "2.70 | 6.91 | 5.378 | 2.599"]}, "host_crystal": {"primitive_cell_Å": ["4.9192 0.0000 0.0000", "-2.4596 4.2602 0.0000", "0.0000 0.0000 5.4160"], "supercell_matrix": [[-2, 1, 0], [-2, -3, 0], [2, 1, 2]], "nearest_image_Å": 13, "means_over_directions_in_r²SCAN": {"optical_permittivity": 2.4, "static_permittivity": 4.5, "mean_longitudinal_optical_phonon_meV": 124}, "masses_of_one_band_and_valley_in_HSE06": {"electron": {"density_of_states": 0.49, "harmonic_mean": 0.49}, "hole": {"density_of_states": 4.2, "harmonic_mean": 3.0}}}, "notes_on_the_results": {"notes_with_values_in_HSE06_unless_they_name_another_method": ["This C_O–Sn_Si(0) lies 1.00 eV above the lowest that was found at that charge, and so is metastable. The level between the two charges' lowest states is at 4.51 eV from the valence band's edge.", "At its own structure C_O–Sn_Si(0) has a lower electronic state than the one whose values are given: by 0.46 eV in HSE06 (net spin 2 μB), 0.85 eV in DD-r²SCAN (net spin 2 μB), 0.67 eV in HISS (net spin 2 μB) and 0.53 eV in r²SCAN (net spin 2 μB).", "At the other charge's structure C_O–Sn_Si(0) has a lower electronic state than the one whose values are given: by 0.61 eV in HSE06 (net spin 2 μB), 1.02 eV in DD-r²SCAN (net spin 2 μB), 0.82 eV in HISS (net spin 2 μB) and 0.67 eV in r²SCAN (net spin 2 μB).", "A level that involves a strongly relaxed state can depend on the cell. "]}, "run_times": ["HSE06 relaxation and search for lower electronic states in our DFT code, 4 runs (144 atoms): 18 to 38 s each on one H100.", "HSE06 in our DFT code: both charges' relaxations, the points of both curves, and the searches for lower electronic states (144 atoms): 145 s on one H100.", "HSE06 relaxation of the perfect supercell, and band edges in the primitive cell, in our DFT code (144 atoms): 15 s on one H200.", "HSE06 electron–phonon couplings with the band edges in our DFT code (144 atoms): 120 s on one H100.", "DD-r²SCAN in our DFT code: both charges' relaxations, the points of both curves, and the searches for lower electronic states (144 atoms): 230 s on one H100.", "DD-r²SCAN relaxation of the perfect supercell, and band edges in the primitive cell, in our DFT code (144 atoms): 14 s on one H200.", "HISS in our DFT code: both charges' relaxations, the points of both curves, and the searches for lower electronic states (144 atoms): 207 s on one H100.", "HISS relaxation of the perfect supercell, and band edges in the primitive cell, in our DFT code (144 atoms): 24 s on one H200.", "r²SCAN in our DFT code: both charges' relaxations, the points of both curves, and the searches for lower electronic states (144 atoms): 692 s on 32 vCPUs (AMD EPYC 9755).", "r²SCAN relaxation of the perfect supercell, and band edges in the primitive cell, in our DFT code (144 atoms): 10 s on 32 vCPUs (AMD EPYC)."]}